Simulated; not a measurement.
{"formula": "K2Cu2UTe4", "space_group": "C2/m", "property": "band gap", "method": {"name": "HSE06, without phonons or spin–orbit coupling", "program": "dft", "known_error": "We have no test on such magnets, and in our tests on four magnetic dioxides of actinides HSE06 missed the measured gap by 0.3 eV on average."}, "notes": ["Whether the gap is direct is judged in the zone of the magnetic cell, which is twice as large as the crystal's primitive cell and folds its bands.", "HSE06 with spin–orbit coupling isn't set up here for magnets.", "Spin–orbit coupling, which is left out, splits a partly filled f shell, and may change this gap markedly.", "The remaining notes are on the crystal's structure and ground state.", "A partly filled 5f shell has several states in r²SCAN, and a calculation can end in one that is up to 0.1 eV per atom above the lowest, with another gap and another ranking of the magnetic orders. In our tests, r²SCAN's volumes for metals with moments on uranium ran from 4% too small to 7% too large.", "DFT can miss strong correlation in the 5f bands of uranium, so the real states at the Fermi level may be quite different.", "The ground state's band edges weren't searched for again with spin–orbit coupling, so its gap with that may be too wide. The ground state's two gaps alone don't show whether spin–orbit coupling has inverted the bands.", "r²SCAN+rVV10 can give a metal moments that are too large, or that the real one lacks, and can choose the wrong order."], "caution": "The crystal's structure or ground state is in some doubt; see the notes after the results.", "structure": {"cell": {"a": 15.728, "b": 4.329, "c": 8.35, "beta": 109.8}, "sites": [["K", "4i", 0.1343, 0, 0.5596], ["Cu", "4i", 0.317, 0, 0.0073], ["U", "2a", 0, 0, 0], ["Te", "4i", 0.2037, 0, 0.1848], ["Te", "4i", 0.4774, 0, 0.2429]], "relaxed_in": "r²SCAN+rVV10", "starting_structure": "a calculated one from the Alexandria database"}, "values": {"band_gap_eV": 1.12, "gap_type": "indirect", "least_direct_gap_eV": 1.2, "band_gap_with_spin_orbit_eV": null}, "ground_state": {"method": "r²SCAN+rVV10", "program": "dft", "energy_above_hull_meV_per_atom": 0, "band_gap_eV": 0.0, "band_gap_with_spin_orbit_eV": 0.2, "magnetic_order": "antiferromagnetic"}, "notes_on_the_results": {"notes": ["The structure was relaxed as a metal's, since r²SCAN+rVV10 leaves it no gap.", "The remaining notes are on the crystal's structure and ground state.", "The ground state's moments on uranium are the spins alone, without the orbital moments that spin–orbit coupling brings. The real moments on uranium, and their order, may be quite different, and in many such metals they vanish."]}, "run_times": {"this_property": ["HSE06 single point with band energies, 2 runs (18 atoms, 40 k-points, bands at 5 k-points, spin-polarised): 29 to 93 min each on 32 vCPUs.", "PBEsol+U single point, 2 runs (18 atoms, 5 k-points, spin-polarised): 18 s to 2.1 min each on 4 vCPUs.", "PBEsol+U search for the lowest filling of the orbitals (18 atoms, 5 k-points, spin-polarised, light settings): 2.4 min on 4 vCPUs (Intel Xeon).", "Together these used 65 vCPU-hours."]}}